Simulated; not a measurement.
{"formula": "KNaCuBr3", "space_group": "P2_1/m", "property": "spin–orbit splittings at the band edges", "method": {"name": "r²SCAN with spin–orbit coupling", "program": "dft", "known_error": "In our tests on 11 semiconductors with no atom heavier than tellurium, r²SCAN's split-off energies were typically 5% under the measured ones (in Carrier and Wei, arXiv:cond-mat/0403409), while its gaps are usually too narrow, and its spin splittings have had only one test against measurement (Sakano et al., arXiv:1205.3005)."}, "notes": ["The bands, and so the gap, were made self-consistent with spin–orbit coupling, with no atom moved.", "The crystal has an inversion, which with time reversal keeps every level twofold, so no band's spins are split.", "The remaining notes are on the crystal's structure and ground state.", "r²SCAN binds monovalent Cu in halides too weakly against divalent Cu and the metal, by 0.3 to 0.5 eV for each Cu atom in our tests against measurement. So it makes the real CuCl, CuBr and CuI unstable, and halides with less Cu too stable.", "r²SCAN+rVV10 puts Cu's and Ag's filled d levels too high, so such a compound's gap is typically 1 to 2 eV too narrow, and can close."], "values": {"r²SCAN_gap_without_the_coupling_eV": 2.45, "r²SCAN_gap_with_the_coupling_eV": 2.43, "valence_top_at": "Γ", "conduction_bottom_at": "Γ", "valence_spin_splitting_meV": 0, "valence_spin_splitting_coefficient_α_eV_Å": 0, "conduction_spin_splitting_meV": 0, "conduction_spin_splitting_coefficient_α_eV_Å": 0}, "structure": {"cell": {"a": 8.984, "b": 4.104, "c": 9.295, "beta": 104.58}, "sites": [["K", "2e", 0.1924, 0.25, 0.2259], ["Na", "2e", 0.656, 0.25, 0.1402], ["Cu", "2e", 0.0659, 0.25, 0.5789], ["Br", "2e", 0.1033, 0.25, 0.8503], ["Br", "2e", 0.5536, 0.25, 0.8206], ["Br", "2e", 0.7875, 0.25, 0.4739]], "relaxed_in": "r²SCAN+rVV10", "starting_structure": "a calculated one from the Alexandria database"}, "ground_state": {"method": "r²SCAN+rVV10", "program": "dft", "energy_above_hull_meV_per_atom": 28, "magnetic_order": "none"}, "notes_on_the_results": {"notes": ["Without the coupling, neither edge is a threefold level that lies clear of the other bands, so no split-off energy is given."]}, "run_times": {"this_property": ["r²SCAN single point, 2 runs (12 atoms): 15 s (30 k-points) and 27 s (120 k-points) on 4 vCPUs (Intel Xeon).", "r²SCAN single point with band energies (12 atoms, 30 k-points, bands at 84 k-points): 13 s on 16 vCPUs (Intel Xeon).", "r²SCAN single point with band energies (12 atoms, 30 k-points, bands at 12 k-points): 16 s on 4 vCPUs (Intel Xeon).", "r²SCAN+SOC single point with band energies (12 atoms, 30 k-points, with a search for the band edges over many further k-points): 20 s on 16 vCPUs (Intel Xeon).", "Together these used 13 vCPU-minutes."]}}